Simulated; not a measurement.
{"formula": "Rb2KWCl8", "space_group": "P-1", "property": "orbital make-up of the electronic states", "method": {"name": "r²SCAN+U+rVV10 (U = 3 eV on W), with Löwdin's projections of the states", "program": "our DFT code", "known_error": "In our tests on eleven compounds of Cr to Ni, VASP's U, which acts on other orbitals than our DFT code's, gave the d states 1 to 9 points more of the valence edge, in one made the lowest empty state another band's, and moved the d states' centre up by up to 0.4 eV and the anion's p down by up to 0.6 in the five where those were compared, while another choice of orbitals often changes a share by 10 to 60% of itself."}, "notes": ["Our DFT code projects the states on free atoms' orbitals, made orthogonal by Löwdin's method, and our own script averages over energy, so counts and shares are approximate.", "A shell's centre is the mean energy of the middle 80% of its filled states, over all its element's atoms, and its marks are the means around their 10% and 90% points. Its count includes its share of the bonds, so a formally empty shell has one too.", "Energies are from the valence-band top, and states are counted down to −17 eV. A shell may have gaps between its marks, so its centre is a mean and needn't be a level. Weight in a distant band can pull a mark far out, and the centre too.", "The U lowers the filled states of the shell that it acts on and raises the empty ones, so these figures depend on its size.", "The shares of the highest filled and the lowest empty state are means over any states that are degenerate with them. Those within 0.3 eV can differ, since a flatter band nearby can outweigh that state.", "The rest of the states lies in shells that aren't named, such as most elements' outer s, or in no orbital, as between the atoms. Most metals' empty p shells aren't projected on, so their neighbours' counts and shares take in part of that weight.", "These states are calculated without spin–orbit coupling, which would split Rb 4p and W 5d.", "The remaining notes are on the crystal's structure and ground state.", "The magnetic orders were compared without spin–orbit coupling, which is strong on W, and can change which is lowest.", "r²SCAN+U+rVV10 can choose the wrong magnetic order, or give one to a crystal that really has none.", "A U can give moments to a compound with one d electron that really has none, as it does the metal SrVO₃, and VO₂, whose ions really pair."], "caution": "The crystal's structure or ground state is in some doubt; see the notes after the results.", "structure": {"cell": {"a": 5.579, "b": 6.971, "c": 9.312, "alpha": 84.84, "beta": 86.82, "gamma": 83.7}, "sites": [["Rb", "2i", 0.2411, 0.4828, 0.2196], ["K", "1a", 0, 0, 0], ["W", "1b", 0, 0, 0.5], ["Cl", "2i", 0.1937, 0.2582, 0.5532], ["Cl", "2i", 0.2399, 0.7895, 0.6613], ["Cl", "2i", 0.2805, 0.3295, 0.9125], ["Cl", "2i", 0.278, 0.9454, 0.3032]], "relaxed_in": "r²SCAN+U+rVV10 (U = 3 eV on W)", "starting_structure": "a calculated one from the Alexandria database"}, "values": {"filled_shells": {"Rb 4p": {"electrons_per_atom": 6.0, "centre_eV": -8.94, "lower_mark_eV": -9.0, "upper_mark_eV": -8.8}, "K 3p": {"electrons_per_atom": 6.0, "centre_eV": -11.95, "lower_mark_eV": -12.3, "upper_mark_eV": -11.7}, "W 5d": {"electrons_per_atom": 4.1, "centre_eV": null, "lower_mark_eV": null, "upper_mark_eV": -1.3}, "Cl 3p": {"electrons_per_atom": 5.5, "centre_eV": -2.07, "lower_mark_eV": -4.5, "upper_mark_eV": -0.3}}, "shares_within_0.3_eV_of_the_valence_band_top_percent": {"Cl 3p": 94, "W 5d": 4, "the rest": 2}, "shares_within_0.3_eV_of_the_conduction_band_bottom_percent": {"W 5d": 65, "Cl 3p": 32, "the rest": 3}, "shares_of_the_highest_filled_state_percent": {"Cl 3p": 98, "the rest": 2}, "shares_of_the_lowest_empty_state_percent": {"W 5d": 68, "Cl 3p": 29, "the rest": 3}, "other_spins_edge_below_the_valence_band_top_eV": 0.01, "other_spins_edge_above_the_conduction_band_bottom_eV": 0.6, "top_and_bottom_have_opposite_spins": false}, "ground_state": {"method": "r²SCAN+U+rVV10", "program": "our DFT code", "energy_above_hull_meV_per_atom": 83, "magnetic_order": "ferromagnetic", "kind_of_order_is_decided_in_this_method": false}, "notes_on_the_results": {"notes": ["Part of W 5d lies far down, among the s bands, which pull its lower mark down to −10.5 eV, and can pull its centre too, which comes out at −4.39 eV, so neither is given as a value.", "The highest energy at which Rb 4p holds most of the states is −8.82 eV, and the next band begins 3.30 eV above that. The highest energy at which K 3p holds most of the states is −11.62 eV, and the next band begins 2.55 eV above that.", "The remaining notes are on the crystal's structure and ground state.", "The magnetic order is undecided, since the lowest states are too close to rank with confidence.", "The electrons with a U may settle in several states, and this is the lowest that a search found in this cell.", "The gap in r²SCAN+U+rVV10 may be too narrow, but a U on Mo or W can also open a gap in a crystal that is really a metal."]}, "run_times": {"this_property": ["Our DFT code, r²SCAN+U+rVV10 single point with density of states (12 atoms, 60 k-points, 480-point k-mesh for the density of states, spin-polarised): 78 s on 16 vCPUs (Intel Xeon)."]}}